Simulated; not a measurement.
{"material": "amorphous Ge₃₀Te₃₈Se₃₂", "nominal_atomic_percent": {"Ge": 30.0, "Se": 32.0, "Te": 38.0}, "how_its_cells_were_made": "A learned potential (a NEP) cooled 6 melts of about 100 atoms (starting temperature 1200 K) at 0.7 K/ps, under 0.3 GPa, and another, PET-MAD, annealed them. VASP, in r²SCAN+rVV10 without spin, then relaxed each glass's atoms and volume at 0 K. The melts were cooled under a load, which was chosen to bring six trial glasses near their measured densities. So fast a quench leaves more disorder than a real glass has, and the composition may really crystallise or unmix.", "cell": "Number 2 of 6. One cell's values scatter about the glass's.", "atoms_in_the_cell": {"Ge": 30, "Se": 32, "Te": 38}, "structure": {"method": "A learned potential's quench, last relaxed in r²SCAN+rVV10 by our DFT code.", "cubic_cell_side_angstrom": 14.832, "positions_angstrom": {"Ge": [[1.19, 13.4, 8.99], [2.9, 5.06, 4.03], [8.19, 7.99, 8.87], [9.26, 14.61, 11.14], [6.04, 3.89, 11.56], [0.7, 9.86, 0.74], [4.74, 0.07, 8.84], [12.78, 14.62, 10.13], [12.07, 10.08, 5.2], [10.01, 13.22, 3.79], [4.19, 14.75, 14.15], [5.47, 10.54, 14.23], [13.41, 4.63, 0.01], [1.06, 6.17, 7.48], [10.71, 6.54, 1.14], [9.77, 9.9, 2.03], [0.46, 1.56, 0.45], [7.33, 1.08, 13.94], [1.13, 2.85, 5.17], [2.61, 9.91, 3.35], [3.49, 12.78, 5.68], [9.62, 10.74, 7.74], [7.89, 4.68, 14.67], [1.49, 11.62, 12.43], [2.42, 4.14, 10.81], [12.09, 11.06, 1.95], [7.1, 13.53, 6.27], [7.43, 10.98, 11.11], [1.79, 0.3, 2.85], [6.32, 6.3, 3.19]], "Se": [[2.62, 14.43, 7.26], [8.38, 8.99, 6.71], [8.95, 13.01, 7.67], [6.39, 14.1, 0.29], [2.39, 2.27, 1.69], [9.4, 9.87, 10.09], [7.22, 13.36, 10.97], [5.5, 11.8, 6.44], [6.7, 2.79, 0.65], [7.76, 14.05, 4.02], [13.43, 11.61, 3.89], [14.04, 7.66, 7.68], [2.31, 11.43, 1.53], [11.48, 14.4, 5.19], [13.91, 14.09, 8.09], [0.55, 4.65, 3.72], [11.95, 10.9, 7.54], [11.07, 13.07, 10.79], [0.57, 14.08, 1.08], [13.56, 11.0, 0.01], [9.77, 10.89, 4.4], [7.72, 10.38, 13.37], [0.19, 0.74, 4.57], [9.93, 4.29, 1.0], [4.14, 4.94, 12.43], [3.51, 2.98, 5.06], [9.6, 0.84, 13.28], [11.94, 4.62, 12.96], [8.17, 4.58, 12.33], [4.17, 5.52, 2.13], [13.03, 6.39, 1.55], [6.3, 0.78, 7.04]], "Te": [[0.81, 8.16, 2.71], [11.89, 4.57, 6.8], [0.82, 2.6, 12.88], [10.24, 8.01, 13.8], [9.36, 5.72, 9.14], [1.43, 10.95, 9.77], [5.77, 7.56, 9.64], [5.28, 10.27, 9.89], [1.09, 4.93, 14.32], [4.05, 14.05, 3.52], [12.9, 2.31, 1.13], [9.86, 7.51, 3.39], [13.06, 6.09, 11.26], [12.33, 7.3, 5.72], [4.31, 8.19, 14.01], [10.16, 1.71, 4.56], [6.17, 11.19, 1.87], [2.29, 6.6, 9.73], [7.03, 6.99, 0.51], [6.01, 5.2, 5.92], [1.82, 0.19, 10.93], [2.93, 6.99, 5.8], [6.31, 4.16, 8.97], [1.67, 8.97, 13.23], [1.78, 10.89, 5.66], [14.34, 14.08, 12.14], [9.37, 1.54, 9.21], [3.85, 2.82, 8.78], [5.69, 1.26, 11.9], [7.33, 3.81, 3.92], [11.81, 2.2, 10.23], [9.04, 5.0, 6.39], [5.15, 9.15, 3.36], [0.32, 3.61, 7.54], [4.12, 12.32, 12.76], [12.73, 8.42, 12.78], [10.68, 13.29, 1.32], [12.22, 3.46, 4.24]]}}, "density": {"method": "The volume that VASP's r²SCAN+rVV10 gave after the learned potential's quench.", "known_error": "It was about 4% under the measured density in 32 chalcogenide glasses and films.", "g_per_cm3": 4.86}, "thermal_conductivity": {"method": "Calculated by the harmonic theory of Allen and Feldman, in r²SCAN+rVV10 without spin, by our plane-wave PAW DFT code. That relaxed the cell's atoms again at its volume, to 0.003 eV/Å, and found its force constants by perturbation theory, at 300 eV and Γ. They were interpolated to 4×4×4 wavevectors, with the long-ranged forces of the Born charges. A mode's diffusivity sums its couplings to the others by the heat flux, and we gave that sum's delta function a Gaussian's standard deviation of 0.33 meV, which is four spacings of the lower half of the modes. The modes have Bose–Einstein statistics, and the structure is frozen at every temperature. Anharmonicity, the long free paths of sound waves, any electrons' heat and a film's interfaces are left out.", "known_error": "It usually reads low, and it failed its check on changes. For about 35 chalcogenide glasses and films at room temperature, it gave a median of about 0.75 of the measured value, and 0.6 to 1.15 for eight in ten. Most bulk selenides read about 0.7, as did Ge₂Sb₂Te₅, the best-measured film, while one laboratory's films and two Te-rich glasses mostly read high. It followed the changes among bulk Ge–Ga–Se glasses, but among like tellurides it did worse than assuming none. Other temperatures are unchecked, and many such glasses soften or crystallise below 600 K.", "at_300_k_w_per_m_k": 0.133, "along_x_y_and_z_at_300_k_w_per_m_k": [0.147, 0.127, 0.125], "by_temperature_w_per_m_k": {"100 K": 0.123, "150 K": 0.129, "200 K": 0.131, "250 K": 0.132, "300 K": 0.133, "400 K": 0.134, "500 K": 0.134, "600 K": 0.134}}, "dielectric_response": {"method": "Perturbation theory in r²SCAN+rVV10 by our DFT code, on one shifted k-point, with the ions' part from the harmonic modes at Γ. One soft mode can dominate that part in a cell.", "known_error": "These weren't checked against measurements, and defect levels in a quenched cell's gap can inflate them. In 99 chalcogenide cells the electronic constant was a median 6% above that of a method in VASP, and the static one 9%. In this cell, the program warned that the k-points may be too few for this response.", "electronic_dielectric_constant": 10.7, "static_dielectric_constant": 17.8, "mean_born_charges_e": {"Ge": 2.27, "Se": -1.58, "Te": -0.46}}, "run_times": ["r²SCAN+rVV10 relaxation, perturbation theory with a field and Allen–Feldman sums in our DFT code (100 atoms): 2,494 s on 16 vCPUs (AMD EPYC)."]}